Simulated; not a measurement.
{"subject": "A step of wet etching: the Y–O bond of YF₂(H₂O)–OY(OH)₂(H₂O), attacked in water by HF₂⁻, with 3 further water molecules", "context": "The cluster is a free molecule that stands for one site of Y₂O₃, with no lattice to hold it. A metal starts with at most four neighbours here, fewer than it has in many solids, and so may react far more easily than its film. Its levels include its uptake of water, which is taken to be fast, so they aren't like for like with a nonmetal's. It can take up only the case's own few waters, which it shares with any second metal, so it may still have too few. The etchant is met in buffered and dilute HF. Clusters and etchants are crossed systematically, so this needn't be a workable etch, and one step's rate isn't a film's etch rate.", "cluster_smiles": "[OH][Y]([OH])(<-[OH2])[O:2][Y:1](<-[OH2])([F])[F]", "etchant_smiles": "[F-:3].F", "numbered_atoms": "1 is the centre, 2 leaves it, and 3 or an atom like it attacks. Protons on N, O, S and halogens are free to move, so the names are of the starting forms.", "total_charge": -1, "method": {"search": "A learned potential (OrbMol-v2), with a correction for the solvent that we fitted to DFT, searched at random for the complexes, intermediates and saddles, with protons passing directly or by way of the other molecules. It kept only paths on which the named etchant breaks the named bond, though a water may bind the centre too, and which leave the cluster's other bonds whole. So an attack by another of the molecules, on another bond or on a capping group may be faster. It also left out structures with a further bridge to a metal, which can be much lower. Most of that search ran on a quicker network that we taught to copy the potential, which then refined the lowest. A second search tried more of the waters on each metal, and other ways of sharing them and their protons, at the minima and saddles of the likelier paths, and a third did so again at those that then seemed to decide the barrier. DFT converged those that seemed clearly lower, and ωB97M-V chose among them. B3LYP-D4 binds each of a metal's ligands about 10 kJ/mol more weakly than ωB97M-V. That, and its liking for H₃O⁺, were then allowed for in choosing those forms, the paths and the side wells. All structures are closed shells, so no path by way of radicals, or of the solid's own electrons and holes, was searched.", "structures_and_vibrations": "B3LYP-D4 in PySCF, in a C-PCM continuum of water with SMD's radii (but at least 2 Å for metals), then converged the lowest candidates, followed each saddle downhill to both its ends by relaxations in short steps, and gave the vibrations, by differences of its forces. Its basis is def2-SVP on H to F, and def2-TZVP on heavier atoms without the main groups' f functions, with diffuse functions on N, chalcogens and halogens. Every structure, vibration and energy here is from DFT or beyond. ", "energies": "Final energies are single points by PySCF, in the def2-TZVPD basis with density fitting, in SMD's continuum of water at 25 °C, with SMD18's radii for Br and I and at least 2 Å for each metal. Elements past Kr have def2's scalar-relativistic core potentials, and there is no other relativity, no spin–orbit coupling and no counterpoise correction. The second continuum is C-PCM, with 1.2 times the van der Waals radii (1.32 Å for H, and at least 2.4 Å for metals) and no surface tensions. The values in a vacuum are on the same structures. There most ions with two or more negative charges don't bind their last electrons, which only the basis holds in. CCSD(T) is a composite estimate of its basis limit in a vacuum, with ωB97M-V's solvation energy added: Hartree–Fock in quadruple zeta, MP2's correlation extrapolated from triple and quadruple zeta (both by PySCF), and Psi4's DLPNO-CCSD(T) less its local MP2 in triple zeta, with its normal cut-offs, but for a tight one on pairs and looser ones on triples. The bases are jun-cc-pV(n+d)Z for H, B to F and Al to Cl, cc-pwCVnZ for the d block, and aug-cc-pwCVnZ less its highest diffuse shell for the heavier p block, with core potentials from Cu on. The d block's outer cores and the heavier p block's d shells are correlated, and other cores are frozen. On 14 small reactions of ours, the local approximation was 0.014 eV (0.6% of their mean size) from canonical CCSD(T) on average, and at most 0.04 eV (3%), and bound every complex a little too weakly.", "charges_and_bond_orders": "Charges, Wiberg's bond orders (both in intrinsic atomic orbitals) and frontier levels are ωB97M-V's in SMD. Atoms are numbered by their lines in that point's own structure, and angles are in degrees.", "free_energies": "A free energy adds to each method's energy the zero-point and thermal terms of a rigid rotor and harmonic oscillator, with Grimme's free-rotor entropy for soft modes, at 1 mol/L. Each state is the lowest arrangement that was found for it, with no symmetry number or entropy of conformers, so values are for one bond. Changes of conformer and of hydrogen bonds, the moves of protons away from an intermediate's centre or within the reactants' and products' complexes, and a metal's uptake of water are all taken to be fast.", "barriers_and_rates": "The barrier is the largest rise in free energy along the path, from the separate reactants, their complex, or any intermediate that is reached before that rise's top. B3LYP-D4, with estimated thermal terms, judges which minima off the path are so reached. But where such a minimum seemed deep enough to raise the barrier, and its way in lay within about 30 kJ/mol of that top, ωB97M-V at 25 °C settles it for all methods. Every method's barrier is along the path that is lowest by ωB97M-V, which needn't be its own lowest. Rates are Eyring's, with no tunnelling or recrossing. The continuum is that of pure water at 25 °C at every temperature, which is a rough stand-in for a hot or concentrated bath, and its own entropy is counted in the energy. Bringing molecules together costs a gas's entropy here, so a barrier from the separate reactants probably grows too fast with temperature, by roughly 15 kJ/mol in 100 K, and these rates give no reliable activation energy."}, "known_errors": "These calculations missed their check against measurements, in every method. On 31 measured rates of molecules in water, ωB97M-V's barriers are 13 kJ/mol (17%) off on average, which is over a hundredfold in rate. It orders 49 of 53 clearly different pairs of molecules' rates rightly, but its differences are about as far off as the measured ones are large. Against 19 etch rates of Si, Ge and their compounds, each taken as one site's barrier, it's 27 kJ/mol (30%) off, and orders only 16 of 21 clear pairs rightly, so it doesn't predict selectivities. Its 22 activation energies are 30 kJ/mol (51%) too low on average. No molecule tested an oxidation, fluoride's attack on Si, or any bond of Si or Ge but Si–O, and nothing tested HfO₂, ZrO₂, a low-k film or any III–V compound but AlN. For metals, ωB97M-V's barriers are 15 kJ/mol (29%) too low on average for eight exchanges on dissolved Al and Ga. Against nine etch rates of metals' oxides they are 44 (54%) too low, and order only 8 of 14 clear pairs rightly. In our own tests, three new searches in place of the one, with an earlier and less thorough way of following them up, moved 102 barriers by 4 kJ/mol (6%) on average, 13 of them by over 10, and by at most 26. Converging and vibrating the structures again in a triple-zeta basis on every atom moved 21 smaller cases' barriers by 1.2 kJ/mol (1.4%) on average, and by at most 4. The forces leave out the grid's response. Adding it, on a finer grid, moved 34 structures' free energies by 0.3 kJ/mol on average (0.4% of a typical barrier), and by at most 3.", "separate_reactants": {"about": "The zero of every level is the cluster alone at 1 mol/L, and the etchant together with its waters at 1 mol/L, each in the continuum. The cluster's form has OH(Y) and OH(Y)(Y) in place of the named form's O(Y)(Y) and OH₂(Y), since none was found that is clearly lower by ωB97M-V. Its metal has taken up no more water there, so the other levels include any that it then binds. The etchant's waters are arranged as in a further search, for forms with fewer hydrogen bonds, whose softer vibrations lower the free energy. ", "cluster": {"centre": "Y6", "centre's_charge": 1.68, "centre's_neighbours": [{"atoms": "Y6–O5", "group": "OH(Y), which leaves", "length_ang": 2.232, "bond_order": 0.49, "charge": -0.84, "hydrogen_bonds_accepted": 0}, {"atoms": "Y6–O7", "group": "OH", "length_ang": 2.183, "bond_order": 0.58, "charge": -0.89, "hydrogen_bonds_accepted": 1, "angle_from_the_leaving_atom": 100}, {"atoms": "Y6–F8", "group": "F", "length_ang": 2.096, "bond_order": 0.62, "charge": -0.65, "hydrogen_bonds_accepted": 0, "angle_from_the_leaving_atom": 113}, {"atoms": "Y6–F9", "group": "F", "length_ang": 2.098, "bond_order": 0.61, "charge": -0.65, "hydrogen_bonds_accepted": 0, "angle_from_the_leaving_atom": 111}], "highest_filled_eV": -10.547, "lowest_empty_eV": 0.451}, "etchant_with_its_waters": {"molecules": "HF₂⁻ + 3 H₂O", "highest_filled_eV": -11.33, "imaginary_modes_counted_as_real_per_cm": ["52i"]}}, "mechanism": "binding first: the metal takes a new group, beside its waters or in place of one, and the bond breaks afterwards", "lowest_path_found": [{"point": "the reactants' complex", "molecules": "Y₂H₁₃O₈F₂⁺ + 2 F⁻", "free_energy_at_25_C_kJ_per_mol": {"ωB97M-V": -82.6, "PBE0-D3(BJ)": -68.5, "r²SCAN-D4": -88.8, "LC-ωPBE-D3(BJ)": -73.2, "ωB97M-V in C-PCM": -131.4}, "energy_without_thermal_terms_by_ωB97M-V_kJ_per_mol": -181.3, "centre": "Y6", "centre's_charge": 1.61, "centre's_neighbours": [{"atoms": "Y6–O5", "group": "OH(Y), which leaves", "length_ang": 2.22, "bond_order": 0.49, "charge": -0.83, "hydrogen_bonds_accepted": 0}, {"atoms": "Y6–O7", "group": "OH₂", "length_ang": 2.353, "bond_order": 0.35, "charge": -0.75, "hydrogen_bonds_accepted": 0, "angle_from_the_leaving_atom": 82}, {"atoms": "Y6–F8", "group": "F", "length_ang": 2.097, "bond_order": 0.65, "charge": -0.63, "hydrogen_bonds_accepted": 0, "angle_from_the_leaving_atom": 125}, {"atoms": "Y6–F9", "group": "F", "length_ang": 2.134, "bond_order": 0.52, "charge": -0.64, "hydrogen_bonds_accepted": 1, "angle_from_the_leaving_atom": 115}, {"atoms": "Y6–O14", "group": "OH₂", "length_ang": 2.362, "bond_order": 0.34, "charge": -0.74, "hydrogen_bonds_accepted": 0, "angle_from_the_leaving_atom": 84}]}, {"point": "saddle 1", "what": "Between the two ends of its descents, Y6–F11 forms.", "unstable_mode_per_cm": "88i", "that_mode_mostly_changes": ["Y6–F11"], "free_energy_at_25_C_kJ_per_mol": {"ωB97M-V": -59.6, "PBE0-D3(BJ)": -40.2, "r²SCAN-D4": -64.4, "LC-ωPBE-D3(BJ)": -47.7, "ωB97M-V in C-PCM": -121.0}, "energy_without_thermal_terms_by_ωB97M-V_kJ_per_mol": -169.5, "centre": "Y6", "centre's_charge": 1.51, "centre's_neighbours": [{"atoms": "Y6–O5", "group": "OH(Y), which leaves", "length_ang": 2.282, "bond_order": 0.42, "charge": -0.85, "hydrogen_bonds_accepted": 0}, {"atoms": "Y6–O7", "group": "OH", "length_ang": 2.242, "bond_order": 0.51, "charge": -0.87, "hydrogen_bonds_accepted": 2, "angle_from_the_leaving_atom": 86}, {"atoms": "Y6–F8", "group": "F", "length_ang": 2.098, "bond_order": 0.64, "charge": -0.64, "hydrogen_bonds_accepted": 0, "angle_from_the_leaving_atom": 102}, {"atoms": "Y6–F9", "group": "F", "length_ang": 2.131, "bond_order": 0.57, "charge": -0.67, "hydrogen_bonds_accepted": 0, "angle_from_the_leaving_atom": 154}, {"atoms": "Y6–F11", "group": "F", "length_ang": 2.994, "bond_order": 0.1, "charge": -0.68, "hydrogen_bonds_accepted": 3, "angle_from_the_leaving_atom": 75}, {"atoms": "Y6–O14", "group": "OH₂", "length_ang": 2.436, "bond_order": 0.28, "charge": -0.75, "hydrogen_bonds_accepted": 0, "angle_from_the_leaving_atom": 82}]}, {"point": "intermediate 1", "what": "an intermediate with the bond whole, and a new group other than water on the metal", "molecules": "Y₂H₁₃O₈F₃ + F⁻", "free_energy_at_25_C_kJ_per_mol": {"ωB97M-V": -121.9, "PBE0-D3(BJ)": -94.6, "r²SCAN-D4": -121.3, "LC-ωPBE-D3(BJ)": -106.5, "ωB97M-V in C-PCM": -196.4}, "energy_without_thermal_terms_by_ωB97M-V_kJ_per_mol": -214.3, "centre": "Y6", "centre's_charge": 1.46, "centre's_neighbours": [{"atoms": "Y6–O5", "group": "OH(Y), which leaves", "length_ang": 2.303, "bond_order": 0.41, "charge": -0.85, "hydrogen_bonds_accepted": 0}, {"atoms": "Y6–O7", "group": "OH₂", "length_ang": 2.39, "bond_order": 0.32, "charge": -0.75, "hydrogen_bonds_accepted": 0, "angle_from_the_leaving_atom": 84}, {"atoms": "Y6–F8", "group": "F", "length_ang": 2.149, "bond_order": 0.55, "charge": -0.68, "hydrogen_bonds_accepted": 0, "angle_from_the_leaving_atom": 90}, {"atoms": "Y6–F9", "group": "F", "length_ang": 2.203, "bond_order": 0.43, "charge": -0.65, "hydrogen_bonds_accepted": 1, "angle_from_the_leaving_atom": 98}, {"atoms": "Y6–F10", "group": "F", "length_ang": 2.149, "bond_order": 0.56, "charge": -0.67, "hydrogen_bonds_accepted": 0, "angle_from_the_leaving_atom": 161}, {"atoms": "Y6–O14", "group": "OH₂", "length_ang": 2.398, "bond_order": 0.32, "charge": -0.74, "hydrogen_bonds_accepted": 0, "angle_from_the_leaving_atom": 78}], "imaginary_modes_counted_as_real_per_cm": ["16i"]}, {"point": "saddle 2", "what": "Between the two ends of its descents, Y6–F11 forms.", "unstable_mode_per_cm": "89i", "that_mode_mostly_changes": ["Y6–F11"], "free_energy_at_25_C_kJ_per_mol": {"ωB97M-V": -98.7, "PBE0-D3(BJ)": -69.6, "r²SCAN-D4": -98.8, "LC-ωPBE-D3(BJ)": -82.0, "ωB97M-V in C-PCM": -173.7}, "energy_without_thermal_terms_by_ωB97M-V_kJ_per_mol": -191.1, "centre": "Y6", "centre's_charge": 1.44, "centre's_neighbours": [{"atoms": "Y6–O5", "group": "OH(Y), which leaves", "length_ang": 2.308, "bond_order": 0.4, "charge": -0.85, "hydrogen_bonds_accepted": 0}, {"atoms": "Y6–O7", "group": "OH₂", "length_ang": 2.446, "bond_order": 0.28, "charge": -0.76, "hydrogen_bonds_accepted": 0, "angle_from_the_leaving_atom": 120}, {"atoms": "Y6–F8", "group": "F", "length_ang": 2.149, "bond_order": 0.54, "charge": -0.68, "hydrogen_bonds_accepted": 0, "angle_from_the_leaving_atom": 85}, {"atoms": "Y6–F9", "group": "F", "length_ang": 2.201, "bond_order": 0.43, "charge": -0.64, "hydrogen_bonds_accepted": 1, "angle_from_the_leaving_atom": 98}, {"atoms": "Y6–F10", "group": "F", "length_ang": 2.141, "bond_order": 0.57, "charge": -0.67, "hydrogen_bonds_accepted": 0, "angle_from_the_leaving_atom": 150}, {"atoms": "Y6–F11", "group": "F", "length_ang": 3.076, "bond_order": 0.09, "charge": -0.71, "hydrogen_bonds_accepted": 2, "angle_from_the_leaving_atom": 70}, {"atoms": "Y6–O14", "group": "OH₂", "length_ang": 2.397, "bond_order": 0.33, "charge": -0.73, "hydrogen_bonds_accepted": 0, "angle_from_the_leaving_atom": 74}]}, {"point": "intermediate 2", "what": "an intermediate with the bond whole, and a new group other than water on the metal", "molecules": "Y₂H₁₁O₇F₄⁻ + H₂O", "free_energy_at_25_C_kJ_per_mol": {"ωB97M-V": -134.5, "PBE0-D3(BJ)": -105.9, "r²SCAN-D4": -132.3, "LC-ωPBE-D3(BJ)": -118.3, "ωB97M-V in C-PCM": -213.7}, "energy_without_thermal_terms_by_ωB97M-V_kJ_per_mol": -230.7, "centre": "Y6", "centre's_charge": 1.42, "centre's_neighbours": [{"atoms": "Y6–O5", "group": "OH(Y), which leaves", "length_ang": 2.32, "bond_order": 0.39, "charge": -0.87, "hydrogen_bonds_accepted": 0}, {"atoms": "Y6–F8", "group": "F", "length_ang": 2.16, "bond_order": 0.55, "charge": -0.68, "hydrogen_bonds_accepted": 0, "angle_from_the_leaving_atom": 175}, {"atoms": "Y6–F9", "group": "F", "length_ang": 2.143, "bond_order": 0.57, "charge": -0.67, "hydrogen_bonds_accepted": 0, "angle_from_the_leaving_atom": 91}, {"atoms": "Y6–F10", "group": "F", "length_ang": 2.19, "bond_order": 0.47, "charge": -0.66, "hydrogen_bonds_accepted": 1, "angle_from_the_leaving_atom": 86}, {"atoms": "Y6–F11", "group": "F", "length_ang": 2.214, "bond_order": 0.43, "charge": -0.65, "hydrogen_bonds_accepted": 1, "angle_from_the_leaving_atom": 83}, {"atoms": "Y6–O14", "group": "OH₂", "length_ang": 2.443, "bond_order": 0.27, "charge": -0.76, "hydrogen_bonds_accepted": 0, "angle_from_the_leaving_atom": 92}], "imaginary_modes_counted_as_real_per_cm": ["55i"]}, {"point": "saddle 3", "what": "Between the two ends of its descents, Y6–O5 breaks.", "unstable_mode_per_cm": "85i", "that_mode_mostly_changes": ["O5–Y6"], "free_energy_at_25_C_kJ_per_mol": {"ωB97M-V": -105.9, "PBE0-D3(BJ)": -74.2, "r²SCAN-D4": -102.8, "LC-ωPBE-D3(BJ)": -88.0, "ωB97M-V in C-PCM": -184.8}, "energy_without_thermal_terms_by_ωB97M-V_kJ_per_mol": -180.5, "centre": "Y6", "centre's_charge": 1.44, "centre's_neighbours": [{"atoms": "Y6–O5", "group": "OH(Y), which leaves", "length_ang": 3.109, "bond_order": 0.1, "charge": -0.86, "hydrogen_bonds_accepted": 1}, {"atoms": "Y6–O4", "group": "OH₂", "length_ang": 2.47, "bond_order": 0.27, "charge": -0.71, "hydrogen_bonds_accepted": 0, "angle_from_the_leaving_atom": 124}, {"atoms": "Y6–F8", "group": "F", "length_ang": 2.143, "bond_order": 0.54, "charge": -0.68, "hydrogen_bonds_accepted": 0, "angle_from_the_leaving_atom": 82}, {"atoms": "Y6–F9", "group": "F", "length_ang": 2.179, "bond_order": 0.48, "charge": -0.62, "hydrogen_bonds_accepted": 1, "angle_from_the_leaving_atom": 73}, {"atoms": "Y6–F10", "group": "F", "length_ang": 2.13, "bond_order": 0.58, "charge": -0.66, "hydrogen_bonds_accepted": 0, "angle_from_the_leaving_atom": 161}, {"atoms": "Y6–F11", "group": "F", "length_ang": 2.197, "bond_order": 0.44, "charge": -0.64, "hydrogen_bonds_accepted": 1, "angle_from_the_leaving_atom": 84}, {"atoms": "Y6–O14", "group": "OH₂", "length_ang": 2.455, "bond_order": 0.26, "charge": -0.78, "hydrogen_bonds_accepted": 0, "angle_from_the_leaving_atom": 52}]}, {"point": "the products' complex", "molecules": "YH₉O₆ + YH₄O₂F₄⁻", "free_energy_at_25_C_kJ_per_mol": {"ωB97M-V": -111.9, "PBE0-D3(BJ)": -84.2, "r²SCAN-D4": -109.0, "LC-ωPBE-D3(BJ)": -96.2, "ωB97M-V in C-PCM": -182.2}, "energy_without_thermal_terms_by_ωB97M-V_kJ_per_mol": -200.1, "centre": "Y6", "centre's_charge": 1.46, "centre's_neighbours": [{"atoms": "Y6–O5", "group": "OH(Y), which leaves", "length_ang": 6.615, "bond_order": 0, "charge": -0.95, "hydrogen_bonds_accepted": 0}, {"atoms": "Y6–F8", "group": "F", "length_ang": 2.131, "bond_order": 0.58, "charge": -0.67, "hydrogen_bonds_accepted": 0}, {"atoms": "Y6–F9", "group": "F", "length_ang": 2.237, "bond_order": 0.39, "charge": -0.62, "hydrogen_bonds_accepted": 2}, {"atoms": "Y6–F10", "group": "F", "length_ang": 2.143, "bond_order": 0.55, "charge": -0.68, "hydrogen_bonds_accepted": 0}, {"atoms": "Y6–F11", "group": "F", "length_ang": 2.131, "bond_order": 0.58, "charge": -0.67, "hydrogen_bonds_accepted": 0}, {"atoms": "Y6–O12", "group": "OH₂", "length_ang": 2.451, "bond_order": 0.27, "charge": -0.76, "hydrogen_bonds_accepted": 0}, {"atoms": "Y6–O14", "group": "OH₂", "length_ang": 2.439, "bond_order": 0.28, "charge": -0.75, "hydrogen_bonds_accepted": 0}]}], "barrier": {"at_25_C_kJ_per_mol": {"ωB97M-V": 28.6, "PBE0-D3(BJ)": 31.7, "r²SCAN-D4": 29.6, "LC-ωPBE-D3(BJ)": 30.3, "ωB97M-V in C-PCM": 31.5}, "range_over_the_methods_kJ_per_mol": 3.1, "that_range_as_percent_of_ωB97M-V's_barrier": 11, "by_ωB97M-V_it_runs": "from intermediate 2 to saddle 3", "its_parts_by_ωB97M-V_kJ_per_mol": {"energy_in_a_vacuum": 18.8, "the_continuum": 31.4, "zero_point_energy": -12.0, "thermal_enthalpy": 5.2, "minus_T_times_entropy": -14.7}, "the_same_rise_by_the_structures'_B3LYP-D4_kJ_per_mol": 34.0}, "rates": [{"celsius": 25, "barrier_by_ωB97M-V_kJ_per_mol": 28.6, "log10_of_the_rate_per_second_with_1_mol_per_L_of_etchant": {"ωB97M-V": 7.8, "PBE0-D3(BJ)": 7.2, "r²SCAN-D4": 7.6, "LC-ωPBE-D3(BJ)": 7.5, "ωB97M-V in C-PCM": 7.3}}, {"celsius": 80, "barrier_by_ωB97M-V_kJ_per_mol": 26.4, "log10_of_the_rate_per_second_with_1_mol_per_L_of_etchant": {"ωB97M-V": 9.0, "PBE0-D3(BJ)": 8.5, "r²SCAN-D4": 8.8, "LC-ωPBE-D3(BJ)": 8.7, "ωB97M-V in C-PCM": 8.4}}], "another_path": {"mechanism": "binding first: the metal takes a new group, beside its waters or in place of one, and the bond breaks afterwards", "points": ["the reactants' complex", "saddle 1", "intermediate 1", "saddle 2", "intermediate 2", {"point": "saddle 4", "what": "Between the two ends of its descents, H18 moves from O4 to O7 and H20 moves from O7 to O5.", "unstable_mode_per_cm": "859i", "that_mode_mostly_changes": ["O7–H18", "O4–H18"], "free_energy_at_25_C_kJ_per_mol": {"ωB97M-V": -101.4, "PBE0-D3(BJ)": -82.7, "r²SCAN-D4": -108.9, "LC-ωPBE-D3(BJ)": -89.5, "ωB97M-V in C-PCM": -166.6}, "energy_without_thermal_terms_by_ωB97M-V_kJ_per_mol": -185.8, "note": "By ωB97M-V, with the thermal terms, it lies under a neighbouring minimum, and so is no barrier from that side.", "centre": "Y6", "centre's_charge": 1.48, "centre's_neighbours": [{"atoms": "Y6–O5", "group": "OH₂(Y), which leaves", "length_ang": 2.497, "bond_order": 0.22, "charge": -0.69, "hydrogen_bonds_accepted": 0}, {"atoms": "Y6–F8", "group": "F", "length_ang": 2.168, "bond_order": 0.49, "charge": -0.62, "hydrogen_bonds_accepted": 1, "angle_from_the_leaving_atom": 82}, {"atoms": "Y6–F9", "group": "F", "length_ang": 2.121, "bond_order": 0.6, "charge": -0.65, "hydrogen_bonds_accepted": 0, "angle_from_the_leaving_atom": 177}, {"atoms": "Y6–F10", "group": "F", "length_ang": 2.142, "bond_order": 0.55, "charge": -0.68, "hydrogen_bonds_accepted": 0, "angle_from_the_leaving_atom": 85}, {"atoms": "Y6–F11", "group": "F", "length_ang": 2.197, "bond_order": 0.44, "charge": -0.64, "hydrogen_bonds_accepted": 1, "angle_from_the_leaving_atom": 85}, {"atoms": "Y6–O14", "group": "OH₂", "length_ang": 2.429, "bond_order": 0.29, "charge": -0.74, "hydrogen_bonds_accepted": 0, "angle_from_the_leaving_atom": 79}], "other_changing_bonds": [{"atoms": "O4–H18", "length_ang": 1.21, "bond_order": 0.42}, {"atoms": "O5–H20", "length_ang": 1.021, "bond_order": 0.65}, {"atoms": "O7–H18", "length_ang": 1.215, "bond_order": 0.42}]}, {"point": "intermediate 3", "what": "an intermediate with the bond whole, and a new group other than water on the metal", "molecules": "Y₂H₁₁O₇F₄⁻ + H₂O", "free_energy_at_25_C_kJ_per_mol": {"ωB97M-V": -97.9, "PBE0-D3(BJ)": -72.1, "r²SCAN-D4": -99.4, "LC-ωPBE-D3(BJ)": -80.5, "ωB97M-V in C-PCM": -147.1}, "energy_without_thermal_terms_by_ωB97M-V_kJ_per_mol": -202.5, "centre": "Y6", "centre's_charge": 1.48, "centre's_neighbours": [{"atoms": "Y6–O5", "group": "OH₂(Y), which leaves", "length_ang": 2.525, "bond_order": 0.21, "charge": -0.67, "hydrogen_bonds_accepted": 0}, {"atoms": "Y6–F8", "group": "F", "length_ang": 2.117, "bond_order": 0.61, "charge": -0.65, "hydrogen_bonds_accepted": 0, "angle_from_the_leaving_atom": 174}, {"atoms": "Y6–F9", "group": "F", "length_ang": 2.173, "bond_order": 0.49, "charge": -0.65, "hydrogen_bonds_accepted": 1, "angle_from_the_leaving_atom": 84}, {"atoms": "Y6–F10", "group": "F", "length_ang": 2.127, "bond_order": 0.58, "charge": -0.66, "hydrogen_bonds_accepted": 0, "angle_from_the_leaving_atom": 86}, {"atoms": "Y6–F11", "group": "F", "length_ang": 2.22, "bond_order": 0.41, "charge": -0.62, "hydrogen_bonds_accepted": 2, "angle_from_the_leaving_atom": 81}, {"atoms": "Y6–O14", "group": "OH₂", "length_ang": 2.424, "bond_order": 0.28, "charge": -0.75, "hydrogen_bonds_accepted": 0, "angle_from_the_leaving_atom": 83}]}, {"point": "saddle 5", "what": "Between the two ends of its descents, Y6–O5 breaks.", "unstable_mode_per_cm": "56i", "that_mode_mostly_changes": ["O5–Y6"], "free_energy_at_25_C_kJ_per_mol": {"ωB97M-V": -90.1, "PBE0-D3(BJ)": -68.9, "r²SCAN-D4": -92.6, "LC-ωPBE-D3(BJ)": -75.9, "ωB97M-V in C-PCM": -159.4}, "energy_without_thermal_terms_by_ωB97M-V_kJ_per_mol": -186.2, "centre": "Y6", "centre's_charge": 1.49, "centre's_neighbours": [{"atoms": "Y6–O5", "group": "OH₂(Y), which leaves", "length_ang": 2.906, "bond_order": 0.1, "charge": -0.7, "hydrogen_bonds_accepted": 0}, {"atoms": "Y6–F8", "group": "F", "length_ang": 2.114, "bond_order": 0.61, "charge": -0.65, "hydrogen_bonds_accepted": 0, "angle_from_the_leaving_atom": 170}, {"atoms": "Y6–F9", "group": "F", "length_ang": 2.182, "bond_order": 0.47, "charge": -0.63, "hydrogen_bonds_accepted": 1, "angle_from_the_leaving_atom": 77}, {"atoms": "Y6–F10", "group": "F", "length_ang": 2.202, "bond_order": 0.44, "charge": -0.65, "hydrogen_bonds_accepted": 1, "angle_from_the_leaving_atom": 90}, {"atoms": "Y6–F11", "group": "F", "length_ang": 2.15, "bond_order": 0.54, "charge": -0.69, "hydrogen_bonds_accepted": 0, "angle_from_the_leaving_atom": 83}, {"atoms": "Y6–O14", "group": "OH", "length_ang": 2.287, "bond_order": 0.43, "charge": -0.89, "hydrogen_bonds_accepted": 2, "angle_from_the_leaving_atom": 58}], "other_imaginary_modes_counted_as_real_per_cm": ["22i"]}, "the products' complex"], "barrier_at_25_C_kJ_per_mol": {"ωB97M-V": 44.4, "PBE0-D3(BJ)": 37.1, "r²SCAN-D4": 39.8, "LC-ωPBE-D3(BJ)": 42.4, "ωB97M-V in C-PCM": 66.6}}, "net_reaction": {"about": "That bond's reaction with the neutral reagent, between separate molecules in the continuum with no explicit water, each at 1 mol/L but for water, which is pure. The form of [OH][Y]([OH])(<-[OH2])[O][Y](<-[OH2])([F])[F] that is used has OH(Y) and OH(Y)(Y) in place of the named form's O(Y)(Y) and OH₂(Y), since none was found that is clearly lower by ωB97M-V. Against eight measured equilibria, ωB97M-V's net reactions are 28 kJ/mol (109%) too favourable for the four in which HF replaces a borate's OH, and 6 (47%) off on average for the rest. Against the NBS tables (Wagman et al., J. Phys. Chem. Ref. Data 11, Suppl. 2, 1982), ωB97M-V in SMD hydrates a lone HF 14 kJ/mol (43%) too weakly, and a water 4 kJ/mol (16%) too strongly, which by itself makes the side with HF too high.", "smiles": "F + [OH][Y]([OH])(<-[OH2])[O][Y](<-[OH2])([F])[F] >> [OH2]->[Y]([F])([F])[F] + [OH][Y]([OH])([OH])<-[OH2]", "free_energy_at_25_C_kJ_per_mol": {"ωB97M-V": -35.1, "PBE0-D3(BJ)": -28.3, "r²SCAN-D4": -32.6, "LC-ωPBE-D3(BJ)": -34.5, "CCSD(T)": -33.4, "ωB97M-V in C-PCM": -21.1}, "energy_without_thermal_terms_by_ωB97M-V_kJ_per_mol": -12.7}, "other_saddles_or_held_points": {"about": "These are the structures' own B3LYP-D4 energies, with no thermal terms, above the reactants' complex. None is on the paths above.", "list": [{"between": ["the products' complex", "an intermediate with the bond whole, and a new group other than water on the metal"], "is_a_saddle": true, "energy_kJ_per_mol": 11.7, "changing_bonds_ang": ["O–Y 3.04"]}, {"between": ["intermediate 1", "an intermediate with the bond whole, and a new group other than water on the metal"], "is_a_saddle": true, "energy_kJ_per_mol": 14.6, "changing_bonds_ang": ["O–H 1.19", "O–H 1.24"]}, {"between": ["the products' complex", "intermediate 1"], "is_a_saddle": true, "energy_kJ_per_mol": 22.0, "changing_bonds_ang": ["O–Y 3.21"]}]}, "starts_in_the_search": 10942, "doubts": ["Some of these results are doubtful; see the notes after them."], "series": ["MF₂(H₂O)–OM(OH)₂(H₂O), in which what changes is the element M", "YF₂(H₂O)–OY(OH)₂(H₂O) with each etchant"], "structures_ang": {"the separate cluster": ["O -1.307 -0.184 2.841", "Y 0.202 -0.568 1.391", "O 1.516 -2.129 1.977", "O 1.244 1.373 0.673", "O -0.793 -1.107 -0.535", "Y -0.757 0.159 -2.373", "O 0.264 1.927 -1.601", "F -2.675 0.580 -3.107", "F 0.430 -0.724 -3.862", "H -1.448 -0.585 3.709", "H 1.535 -2.689 2.763", "H -1.217 -1.977 -0.599", "H 2.211 1.433 0.646", "H 0.887 1.665 -0.259", "H -0.092 2.825 -1.662"], "the reactants' complex": ["O -0.661 -0.649 2.454", "Y -1.291 0.029 0.435", "O -2.956 1.305 0.936", "O -1.477 0.369 -1.950", "O 0.327 1.632 0.434", "Y 2.430 1.072 0.876", "O 1.499 0.588 2.982", "F 3.930 2.422 1.446", "F 2.838 -1.018 0.747", "F -3.042 -1.560 -2.563", "F 0.980 -0.183 -2.676", "O 0.450 -1.466 -0.463", "O -2.707 -1.825 -0.117", "O 2.688 1.208 -1.468", "H 0.619 0.049 2.834", "H -3.665 1.752 0.460", "H -0.579 0.216 -2.348", "H -2.077 -0.353 -2.310", "H 2.036 0.078 3.607", "H -0.574 -1.588 2.669", "H 0.140 2.456 -0.036", "H 1.296 -1.488 0.036", "H 0.699 -1.086 -1.350", "H -2.914 -1.787 -1.124", "H -3.562 -1.852 0.338", "H 2.015 0.657 -2.001", "H 3.560 1.022 -1.846"], "saddle 1": ["O -0.780 -0.321 2.642", "Y -1.479 0.094 0.419", "O -3.035 1.460 0.783", "O -1.147 0.083 -1.928", "O 0.254 1.535 0.356", "Y 2.440 0.907 0.542", "O 1.708 -0.559 2.071", "F 3.277 2.502 1.616", "F 4.138 -0.282 0.052", "F -2.623 -1.870 -2.634", "F 1.404 -0.558 -1.854", "O 0.175 -1.736 0.164", "O -2.979 -1.664 -0.185", "O 2.492 1.709 -1.758", "H -0.972 0.373 3.290", "H -3.797 2.018 0.964", "H -0.185 -0.133 -2.058", "H -1.677 -0.677 -2.326", "H 2.320 -1.039 2.646", "H 0.240 -0.403 2.583", "H 0.110 2.312 -0.204", "H 0.813 -1.566 0.904", "H 0.685 -1.462 -0.643", "H -2.911 -1.822 -1.199", "H -3.917 -1.525 0.012", "H 2.083 0.851 -2.078", "H 3.364 1.772 -2.178"], "intermediate 1": ["O 2.970 0.149 -1.681", "Y 1.488 0.120 -0.163", "O 1.434 -2.008 0.453", "O 0.118 0.704 1.758", "O -0.425 -0.166 -1.308", "Y -2.272 -1.223 -0.427", "O -0.787 -3.084 -0.223", "F -2.755 -1.982 -2.379", "F -1.705 -1.129 1.700", "F -4.300 -1.611 0.169", "F -1.207 2.700 0.654", "O 1.063 2.500 -0.490", "O 3.189 0.771 1.449", "O -2.914 1.085 -0.332", "H 3.681 0.357 -2.295", "H 2.202 -2.594 0.409", "H -0.412 1.499 1.488", "H -0.563 -0.020 1.837", "H -0.650 -3.584 -1.041", "H 0.142 -2.718 0.046", "H -0.635 0.564 -1.907", "H 0.147 2.697 -0.123", "H 1.062 2.802 -1.411", "H 4.109 0.508 1.288", "H 3.037 0.630 2.397", "H -3.767 1.286 0.080", "H -2.251 1.747 0.052"], "saddle 2": ["O 3.510 0.253 0.796", "Y 1.434 -0.306 0.804", "O 0.597 0.917 2.465", "O -0.559 -1.623 1.266", "O 0.633 1.219 -0.634", "Y -1.627 1.443 -1.043", "O -2.636 0.382 -3.003", "F -1.043 2.954 -2.456", "F -2.287 -0.485 -0.213", "F -3.482 2.449 -0.683", "F -0.417 -0.719 -2.867", "O 1.232 -1.614 -1.198", "O 2.256 -2.360 1.832", "O -1.314 2.140 1.229", "H 4.336 -0.107 1.140", "H 1.178 1.566 2.888", "H -0.860 -1.579 2.186", "H -1.298 -1.222 0.716", "H -2.724 0.957 -3.778", "H -1.796 -0.164 -3.147", "H 1.110 1.247 -1.476", "H 0.553 -1.281 -1.879", "H 1.112 -2.573 -1.132", "H 1.661 -2.958 2.312", "H 3.098 -2.377 2.313", "H -0.571 1.680 1.766", "H -2.097 2.164 1.798"], "intermediate 2": ["O -0.045 1.720 -1.087", "Y 1.009 0.791 0.637", "O 2.581 2.218 0.951", "O -0.798 1.730 1.931", "O -0.240 -1.100 0.712", "Y -1.155 -2.191 -1.120", "O -2.564 1.500 -0.083", "F -1.864 -3.150 -2.921", "F -1.594 -3.911 0.080", "F -2.985 -1.065 -0.697", "F 0.970 -2.621 -1.567", "O 2.347 -0.672 -0.654", "O 1.743 -0.096 2.792", "O -0.725 -0.280 -2.581", "H 0.231 2.533 -1.530", "H 3.393 2.497 1.387", "H -1.603 1.634 1.349", "H -1.008 1.282 2.765", "H -1.718 1.665 -0.577", "H -2.770 0.553 -0.280", "H -0.839 -1.125 1.472", "H 1.857 -1.455 -1.054", "H 2.930 -0.321 -1.343", "H 1.193 -0.735 3.272", "H 2.126 0.485 3.468", "H -0.427 0.545 -2.066", "H -0.048 -0.432 -3.256"], "saddle 3": ["O -3.671 0.940 1.217", "Y -1.967 0.511 -0.516", "O -2.998 -1.249 -1.270", "O 4.105 -1.793 0.324", "O 0.015 0.286 -1.500", "Y 2.635 0.185 0.170", "O -1.173 -0.897 1.310", "F 3.499 0.816 -1.687", "F 1.693 2.114 0.549", "F 4.251 0.780 1.422", "F 1.343 -0.683 1.720", "O -0.856 2.173 0.847", "O -2.925 2.028 -1.740", "O 1.624 -1.619 -1.152", "H -4.566 1.141 0.902", "H -2.829 -2.185 -1.106", "H 4.709 -1.816 1.083", "H 3.725 -2.684 0.260", "H -0.188 -0.844 1.494", "H -1.381 -1.840 1.232", "H 0.285 0.879 -2.214", "H 0.143 2.177 0.774", "H -1.064 2.244 1.790", "H 2.110 -1.875 -1.949", "H -3.629 1.928 -2.393", "H 0.894 -0.961 -1.452", "H -3.784 0.247 1.887"], "the products' complex": ["O 1.332 0.022 -1.385", "Y 1.563 -0.082 1.055", "O -0.265 -1.378 1.073", "O 0.065 1.843 0.726", "O 1.682 0.384 3.157", "Y -2.800 -0.181 -1.675", "O 3.182 1.696 0.554", "F -2.581 -0.434 -3.779", "F -1.019 1.169 -1.576", "F -4.313 -1.674 -1.409", "F -4.127 1.486 -1.624", "O -1.142 -1.952 -1.324", "O 3.147 -1.535 0.771", "O -2.549 -0.153 0.751", "H 2.006 0.537 -1.854", "H -0.286 -2.144 1.665", "H -0.450 1.691 -0.108", "H -0.595 1.951 1.427", "H 2.810 2.560 0.314", "H 3.855 1.512 -0.120", "H -3.255 -0.590 1.250", "H -0.399 -1.919 -1.945", "H -0.732 -1.813 -0.408", "H 2.232 0.961 3.701", "H 3.867 -1.775 1.368", "H -1.690 -0.631 0.998", "H 0.462 0.448 -1.602"], "saddle 4": ["O -0.624 2.515 -2.058", "Y -1.266 0.569 -1.357", "O -3.011 0.361 -2.603", "O -2.135 1.182 0.675", "O 0.833 0.646 0.077", "Y 2.082 -1.358 0.888", "O -0.305 1.473 2.229", "F 2.021 -1.868 -1.217", "F 3.110 -3.030 1.693", "F 3.814 -0.101 0.797", "F 0.089 -2.216 1.231", "O 0.296 -0.653 -2.702", "O -1.657 -1.679 -0.544", "O 1.534 -0.283 2.996", "H -0.954 3.065 -2.780", "H -3.646 -0.365 -2.648", "H -2.848 0.650 1.056", "H -1.281 1.349 1.517", "H 0.772 -0.149 -3.379", "H 0.499 1.104 0.925", "H 1.452 1.264 -0.344", "H -0.219 2.402 2.485", "H 0.994 -1.134 -2.169", "H -1.649 -2.390 -1.202", "H -0.993 -1.945 0.160", "H 2.266 0.176 3.435", "H 0.829 0.414 2.837"], "intermediate 3": ["O -0.398 2.565 -0.665", "Y -1.213 0.334 -1.217", "O -1.808 0.422 -3.292", "O -3.223 0.619 -0.452", "O -0.564 0.332 1.250", "Y 1.914 0.113 1.676", "O -1.130 -2.186 1.853", "F 4.014 -0.119 1.828", "F 1.313 -1.605 2.862", "F 1.643 1.562 3.209", "F 1.991 1.644 0.069", "O -0.725 -1.809 -0.786", "O 1.096 0.508 -2.185", "O 1.777 -1.553 -0.079", "H 0.513 2.414 -0.305", "H -2.713 0.508 -3.620", "H 2.263 -1.314 -0.883", "H -3.445 0.561 0.487", "H -0.965 -0.507 1.619", "H -0.225 -2.182 2.243", "H -0.965 1.073 1.732", "H -0.871 -2.489 -1.459", "H -0.994 -2.240 0.868", "H 1.628 0.923 -1.464", "H 1.155 1.118 -2.936", "H 0.823 -1.715 -0.389", "H -0.889 3.022 0.035"], "saddle 5": ["O -0.854 1.324 -0.986", "Y -1.067 -1.068 -1.191", "O -0.847 -3.174 -1.342", "O -2.499 -0.954 0.685", "O 0.595 -1.026 0.572", "Y 0.350 0.898 2.736", "O 1.853 1.550 -1.409", "F 0.522 2.385 4.228", "F -1.454 -0.314 2.942", "F -0.872 2.189 1.435", "F 1.490 -0.559 3.831", "O 0.844 -0.654 -2.589", "O -2.642 -0.813 -2.653", "O 1.995 1.049 1.154", "H 0.051 1.595 -1.259", "H -0.470 -4.058 -1.312", "H -2.124 -0.702 1.581", "H -3.354 -0.506 0.604", "H 2.004 1.425 -0.415", "H 2.429 2.268 -1.706", "H 1.327 -0.333 0.643", "H 1.371 0.117 -2.251", "H 1.469 -1.387 -2.696", "H 0.961 -1.862 0.896", "H -3.047 0.024 -2.914", "H 2.902 0.916 1.465", "H -0.933 1.670 -0.051"]}, "notes_on_the_results": {"doubts": ["Another path's highest level is nearly as low, and its barrier differs by over 10 kJ/mol. Which of the two is taken is uncertain."]}, "run_times": ["search by a learned potential (OrbMol-v2) plus a model of solvation (27 atoms): 602 s on 32 vCPUs (AMD EPYC).", "convergence of saddles, with the descents to their ends, by B3LYP-D4 in C-PCM water, in PySCF, 10 runs (27 atoms): 462 to 1,613 s each on 16 vCPUs (AMD EPYC, Intel Xeon).", "relaxation of the lowest candidates by B3LYP-D4 in C-PCM water, in PySCF, 6 runs (27 atoms): 154 to 791 s each on 16 vCPUs (AMD EPYC, Intel Xeon).", "search by a learned potential (OrbMol-v2) plus a model of solvation, 7 runs (12 to 27 atoms): 51 to 2,522 s each on 16 vCPUs (AMD EPYC, Intel Xeon).", "vibrations by B3LYP-D4 in C-PCM water, in PySCF, 12 runs (27 atoms): 623 to 970 s each on 32 vCPUs (AMD EPYC).", "def2-TZVPD single points in PySCF, in four functionals in SMD water, and in ωB97M-V also in C-PCM and a vacuum, 16 runs (27 atoms): 667 to 1,149 s each on 8 vCPUs (AMD EPYC, Intel Xeon).", "relaxation of the lowest candidates by B3LYP-D4 in C-PCM water, in PySCF (15 atoms): 813 s on 8 vCPUs (AMD EPYC).", "vibrations by B3LYP-D4 in C-PCM water, in PySCF (15 atoms): 398 s on 16 vCPUs (AMD EPYC).", "relaxation of the lowest candidates by B3LYP-D4 in C-PCM water, in PySCF, 7 runs (2 to 12 atoms): 12 to 149 s each on 4 vCPUs (AMD EPYC, Intel Xeon).", "vibrations by B3LYP-D4 in C-PCM water, in PySCF, 6 runs (2 to 12 atoms): 7 to 194 s each on 4 vCPUs (AMD EPYC, Intel Xeon).", "def2-TZVPD single points in PySCF, in four functionals in SMD water, and in ωB97M-V also in C-PCM and a vacuum, 6 runs (2 to 15 atoms): 11 to 780 s each on 4 vCPUs (AMD EPYC, Intel Xeon).", "search by a learned potential (OrbMol-v2) plus a model of solvation, 3 runs (2 to 10 atoms): 11 to 288 s each on 4 vCPUs (AMD EPYC)."]}